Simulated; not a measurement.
{"material": "amorphous SiO₂/largely crystalline HfO₂ with an oxide layer of 50% B and 50% Ca, at 10.9×10¹⁴ cations/cm²", "family": "thinner and thicker dipole layers between amorphous silica and largely crystalline hafnia", "design": {"dopant": "B", "codopant": "Ca", "share": 50, "cations": 12}, "added_cations_1e14_per_cm2": {"B": 5.44, "Ca": 5.44}, "method": "Learned potentials made this structure. NEP89 quenched the two films, and PET-MAD relaxed them, and then, with every mass set to 25 u, melted the middle of the stack at 5000 K, held it at 3200 K for 4.5 ps, cooled it to 1400 K in 9 ps and then to 100 K, and relaxed it. r²SCAN at 500 eV (PAW, Γ point, dipole correction) then relaxed it for up to 12 steps, towards 0.12 eV/Å. Atoms tagged 0 stayed where the potentials put them, and those tagged 2 moved as one body. The undoped stacks' and crystalline oxides' values were calculated beforehand in the DFT code, with the same PAW files. A threshold shift is the vacuum step of a blank, which is the same stack with a layer of HfO₂, less this stack's. The blank's layer has as many cations as this one. What HSE06 adds to the blank is taken from a blank with eight. No cell was tested for whether bonds still join the silica to the hafnia.", "check_against_measurements": "At this dose the method failed its check. With La, Al and Y, mean shifts from the blank were 0.37 V off, where predicting no shift gives 0.29, though the three came out in the measured order. From the stack with no layer, which wasn't the check's zero, they were 0.20 V off. The measured values were interpolated or scaled from other doses, and the other elements and quantities are unchecked at this one. No measured shift was compared for B. No measured shift was compared for Ca.", "limits": "There is no silicon channel, gate metal or fixed charge, and the layer was put at the interface by hand. The potentials have no explicit long-range electrostatics. PET-MAD's energies favour large dipoles more than r²SCAN's do, so it probably exaggerates differences between layers. The slab's free faces can set its gap. The melt's height is fixed by an assumed volume for each oxide, which the added thickness mostly repeats.", "note": "This is one small glass. Its step scatters from glass to glass by 0.6 to 1.2 V, depending on the layer, so only the mean of many is a prediction. A state's shares are as the DFT code divides it among the atoms, and another division would give other shares.", "zero_of_the_shifts": "The blank only adds HfO₂ to HfO₂, which should shift nothing, yet its vacuum step lies 0.41 ± 0.05 V from that of the stack with no layer, for an unknown cause. So the zero of these shifts is unsure by about that much, and those from the blank were mostly more negative than the measured ones.", "threshold_shift_of_all_cells_V": {"mean": -0.853, "standard_error": 0.074, "cells": 128, "mean_from_the_stack_with_no_layer": -0.443}, "r2SCAN": {"vacuum_step_hafnia_less_silica_eV": -1.411, "slab_gap_eV": 3.645, "highest_filled_state_shares": {"O": 0.94, "Si": 0.04, "Hf": 0.0, "B": 0.0, "Ca": 0.01}, "lowest_empty_state_shares": {"O": 0.39, "Si": 0.0, "Hf": 0.61, "B": 0.0, "Ca": 0.0}, "threshold_shift_V": -0.571, "largest_force_left_eV_per_angstrom": 0.076, "dopants": {"B": {"effective_coordination_number": 2.82, "oxygen_bond_angstrom": 1.352, "share_of_its_oxygens_on_Si": 0.41, "share_of_its_oxygens_on_Hf": 0.47}, "Ca": {"effective_coordination_number": 5.06, "oxygen_bond_angstrom": 2.349, "share_of_its_oxygens_on_Si": 0.52, "share_of_its_oxygens_on_Hf": 0.41}}, "Si_O_Si_bridges": 40, "oxygens_on_one_Si": 16, "O_O_bonds": 0}, "structure_from_the_learned_potentials": {"cell_angstrom": [10.5, 10.5, 30.0], "elements": "O Si O O O O O O O O O O O Si Si Si O O Si Si O O O O Si Si O Si Si O Si O Si O O O O Si O Si Si O O O Si O O O O O Si O O O O O O O Si O Si O Si O O Si Si Si Si O O O Hf O O Hf Hf O O O O O O O O O O O O Hf O O O Hf O Hf O O O O O O Hf O Hf O O Hf Hf Hf O O Hf O O O Hf Hf O O O O Hf O Hf Hf O Hf O Hf O Hf O O Hf Hf O O O Hf O O O Hf B B O O Ca O Ca O B Ca O Ca O O Ca O B O O O O O Ca B B O O", "tags": "011001110001000011001101111100011001001110000010100101100001111000110011111211222221112122211112112122211122112122221122112121221122211222111212111111111111111111111111111", "positions_angstrom": [[9.02, 7.674, 6.279], [9.998, 9.954, 13.747], [1.071, 7.358, 10.909], [6.569, 7.898, 8.889], [5.704, 0.952, 7.931], [2.627, 8.826, 12.723], [8.802, 0.392, 13.082], [2.574, 1.87, 9.726], [7.184, 9.766, 6.341], [5.627, 4.313, 5.713], [6.888, 3.154, 7.598], [0.286, 0.548, 14.667], [9.786, 10.264, 6.239], [10.114, 6.482, 6.617], [3.222, 9.884, 6.559], [6.782, 3.162, 5.97], [0.223, 9.514, 12.31], [1.143, 2.849, 11.665], [4.653, 4.762, 6.979], [9.652, 3.538, 6.254], [5.712, 5.828, 10.542], [1.812, 4.689, 9.795], [3.261, 10.345, 8.111], [5.928, 2.393, 9.98], [4.463, 5.281, 11.445], [2.059, 6.286, 10.03], [1.749, 9.84, 10.337], [0.97, 0.892, 16.089], [9.175, 4.836, 8.876], [6.327, 1.685, 5.479], [5.993, 0.391, 6.407], [6.961, 10.358, 9.992], [1.515, 8.789, 11.606], [0.166, 2.249, 6.112], [3.303, 5.57, 6.554], [3.114, 3.922, 15.941], [5.41, 5.811, 7.945], [2.508, 6.942, 6.971], [9.571, 8.698, 14.585], [7.221, 0.551, 13.507], [7.624, 8.928, 9.579], [2.224, 7.022, 8.564], [3.272, 8.268, 6.479], [9.987, 6.098, 8.209], [8.67, 9.215, 6.77], [1.891, 0.118, 5.938], [8.515, 8.451, 10.793], [4.352, 3.371, 7.815], [7.29, 2.461, 16.959], [10.084, 5.055, 5.807], [0.534, 0.724, 6.641], [9.636, 4.721, 10.411], [1.067, 7.062, 6.26], [5.075, 5.319, 12.94], [7.128, 1.601, 14.73], [8.748, 9.251, 8.391], [8.274, 3.358, 5.398], [9.363, 3.619, 7.837], [5.638, 2.512, 8.404], [3.633, 9.416, 15.255], [6.962, 1.347, 10.705], [3.339, 6.392, 11.029], [2.269, 3.279, 10.646], [4.597, 10.316, 5.839], [0.81, 0.624, 8.271], [6.348, 6.304, 9.145], [3.48, 8.383, 14.071], [6.516, 5.71, 13.635], [2.168, 0.381, 9.161], [7.698, 5.417, 9.14], [8.475, 1.865, 10.699], [3.755, 3.828, 11.18], [7.283, 7.426, 19.136], [0.665, 6.031, 15.957], [2.371, 6.119, 18.127], [1.994, 0.657, 24.17], [2.051, 9.941, 20.502], [9.0, 3.616, 18.906], [3.743, 7.056, 24.601], [3.743, 9.863, 24.542], [7.242, 9.865, 24.55], [7.245, 1.806, 24.6], [3.744, 4.614, 24.547], [7.222, 8.992, 20.772], [7.225, 3.543, 20.878], [6.727, 9.56, 13.921], [8.984, 4.66, 22.594], [2.305, 1.712, 15.742], [8.992, 7.381, 22.786], [8.993, 0.659, 24.172], [5.492, 9.908, 22.588], [2.862, 6.954, 14.554], [1.219, 9.901, 16.817], [5.324, 9.985, 20.45], [0.301, 8.753, 20.947], [1.994, 5.908, 24.174], [5.723, 1.067, 19.297], [5.574, 6.317, 19.091], [8.982, 9.909, 22.588], [8.894, 8.83, 18.684], [7.241, 4.616, 24.555], [5.492, 4.66, 22.593], [5.495, 0.658, 24.174], [6.868, 7.351, 16.997], [5.53, 4.908, 20.537], [4.554, 6.76, 16.825], [3.743, 1.804, 24.6], [0.244, 3.244, 23.074], [0.001, 2.288, 19.102], [1.947, 4.691, 20.465], [1.991, 4.656, 22.592], [8.594, 1.153, 19.586], [3.745, 8.494, 23.071], [1.994, 2.129, 22.782], [5.494, 7.381, 22.788], [1.991, 9.904, 22.587], [3.832, 7.276, 19.017], [9.008, 4.985, 20.434], [0.241, 9.863, 24.54], [0.244, 7.056, 24.6], [5.2, 8.884, 18.775], [0.465, 0.62, 20.138], [0.244, 8.493, 23.07], [3.718, 8.624, 20.863], [7.244, 3.249, 23.077], [9.175, 9.896, 20.359], [7.245, 7.057, 24.602], [3.744, 3.245, 23.074], [0.381, 5.891, 20.302], [2.84, 5.819, 16.165], [0.245, 1.804, 24.599], [8.992, 5.91, 24.177], [5.496, 2.131, 22.788], [8.753, 6.196, 18.784], [7.2, 2.51, 18.933], [5.494, 5.909, 24.178], [8.994, 2.133, 22.786], [0.242, 4.614, 24.545], [4.925, 8.118, 13.353], [3.864, 2.212, 19.266], [3.58, 5.955, 20.533], [1.993, 7.378, 22.784], [3.78, 3.466, 20.957], [7.243, 8.498, 23.074], [7.141, 1.411, 16.121], [6.233, 8.35, 13.478], [10.416, 5.657, 13.572], [3.652, 0.736, 20.759], [0.237, 7.133, 18.432], [7.295, 6.134, 20.822], [9.014, 6.546, 11.903], [6.427, 1.136, 12.234], [5.876, 6.656, 16.35], [8.288, 8.96, 16.331], [4.103, 2.133, 17.19], [9.522, 3.395, 12.142], [0.186, 3.429, 20.949], [2.031, 8.675, 18.708], [4.749, 10.354, 16.86], [0.087, 1.683, 17.187], [0.263, 5.901, 14.743], [7.733, 4.846, 13.097], [1.96, 3.152, 19.056], [6.123, 5.878, 15.235], [2.694, 0.345, 18.491], [6.946, 0.15, 16.594], [9.768, 0.104, 10.447], [3.185, 2.609, 16.306], [1.991, 9.83, 17.918], [7.066, 7.277, 13.255], [5.416, 3.605, 19.002]]}, "structure_after_r2SCAN": {"cell_angstrom": [10.5, 10.5, 30.0], "elements": "O Si O O O O O O O O O O O Si Si Si O O Si Si O O O O Si Si O Si Si O Si O Si O O O O Si O Si Si O O O Si O O O O O Si O O O O O O O Si O Si O Si O O Si Si Si Si O O O Hf O O Hf Hf O O O O O O O O O O O O Hf O O O Hf O Hf O O O O O O Hf O Hf O O Hf Hf Hf O O Hf O O O Hf Hf O O O O Hf O Hf Hf O Hf O Hf O Hf O O Hf Hf O O O Hf O O O Hf B B O O Ca O Ca O B Ca O Ca O O Ca O B O O O O O Ca B B O O", "tags": "011001110001000011001101111100011001001110000010100101100001111000110011111211222221112122211112112122211122112122221122112121221122211222111212111111111111111111111111111", "positions_angstrom": [[9.02, 7.674, 6.279], [9.891, 9.652, 13.47], [1.003, 7.266, 10.815], [6.569, 7.898, 8.889], [5.704, 0.952, 7.931], [2.421, 8.62, 12.742], [8.637, 0.093, 12.991], [2.593, 1.853, 9.677], [7.184, 9.766, 6.341], [5.627, 4.313, 5.713], [6.888, 3.154, 7.598], [0.252, 0.134, 14.424], [9.786, 10.264, 6.239], [10.114, 6.482, 6.617], [3.222, 9.884, 6.559], [6.782, 3.162, 5.97], [0.141, 9.468, 12.023], [1.14, 2.782, 11.59], [4.653, 4.762, 6.979], [9.652, 3.538, 6.254], [5.666, 5.83, 10.516], [1.802, 4.624, 9.694], [3.261, 10.345, 8.111], [5.924, 2.393, 9.978], [4.433, 5.202, 11.375], [2.025, 6.212, 9.979], [1.836, 9.77, 10.284], [1.098, 0.426, 15.759], [9.175, 4.836, 8.876], [6.327, 1.685, 5.479], [5.993, 0.391, 6.407], [7.027, 10.376, 9.89], [1.469, 8.696, 11.481], [0.166, 2.249, 6.112], [3.303, 5.57, 6.554], [3.294, 3.424, 15.588], [5.41, 5.811, 7.945], [2.508, 6.942, 6.971], [9.535, 8.265, 14.127], [7.063, 0.278, 13.368], [7.623, 8.905, 9.571], [2.224, 7.022, 8.564], [3.272, 8.268, 6.479], [9.987, 6.098, 8.209], [8.67, 9.215, 6.77], [1.891, 0.118, 5.938], [8.442, 8.381, 10.803], [4.352, 3.371, 7.815], [7.518, 2.283, 16.634], [10.084, 5.055, 5.807], [0.534, 0.724, 6.641], [9.671, 4.71, 10.388], [1.067, 7.062, 6.26], [5.083, 5.089, 12.846], [6.921, 1.342, 14.558], [8.748, 9.251, 8.391], [8.274, 3.358, 5.398], [9.363, 3.619, 7.837], [5.638, 2.512, 8.404], [3.74, 8.906, 15.148], [6.926, 1.31, 10.683], [3.271, 6.298, 11.024], [2.254, 3.238, 10.574], [4.597, 10.316, 5.839], [0.81, 0.624, 8.271], [6.348, 6.304, 9.145], [3.451, 8.013, 13.875], [6.555, 5.427, 13.47], [2.168, 0.381, 9.161], [7.698, 5.417, 9.14], [8.429, 1.844, 10.778], [3.742, 3.76, 11.082], [7.5, 6.84, 18.792], [0.846, 5.625, 15.771], [2.59, 5.459, 17.858], [2.218, 0.003, 23.756], [2.272, 9.318, 20.074], [9.223, 3.026, 18.566], [3.967, 6.402, 24.188], [3.967, 9.209, 24.129], [7.466, 9.211, 24.136], [7.469, 1.152, 24.187], [3.968, 3.959, 24.134], [7.446, 8.377, 20.384], [7.434, 2.908, 20.474], [6.535, 9.304, 13.824], [9.207, 4.006, 22.18], [2.411, 1.245, 15.342], [9.216, 6.727, 22.373], [9.216, 0.005, 23.759], [5.716, 9.254, 22.175], [2.945, 6.519, 14.295], [1.331, 9.42, 16.45], [5.536, 9.405, 20.063], [0.535, 8.113, 20.516], [2.218, 5.254, 23.761], [5.922, 0.466, 18.885], [5.797, 5.722, 18.696], [9.206, 9.254, 22.175], [9.117, 8.251, 18.308], [7.465, 3.962, 24.142], [5.716, 4.005, 22.18], [5.718, 0.004, 23.76], [7.014, 6.986, 16.679], [5.736, 4.293, 20.134], [4.687, 6.331, 16.54], [3.967, 1.15, 24.186], [0.468, 2.59, 22.661], [0.21, 1.705, 18.783], [2.193, 4.106, 20.04], [2.215, 4.001, 22.178], [8.82, 0.556, 19.238], [3.969, 7.839, 22.658], [2.218, 1.475, 22.369], [5.718, 6.727, 22.375], [2.215, 9.25, 22.173], [4.055, 6.696, 18.674], [9.223, 4.388, 20.05], [0.465, 9.209, 24.126], [0.468, 6.402, 24.186], [5.415, 8.315, 18.418], [0.692, -0.008, 19.741], [0.468, 7.839, 22.657], [3.931, 8.007, 20.462], [7.467, 2.595, 22.664], [9.41, 9.298, 19.981], [7.469, 6.403, 24.189], [3.968, 2.59, 22.66], [0.592, 5.272, 19.945], [3.024, 5.308, 15.869], [0.469, 1.15, 24.186], [9.216, 5.256, 23.764], [5.72, 1.477, 22.375], [8.965, 5.621, 18.413], [7.419, 1.904, 18.568], [5.718, 5.255, 23.764], [9.218, 1.478, 22.372], [0.466, 3.96, 24.132], [4.816, 7.906, 12.968], [4.062, 1.612, 18.849], [3.834, 5.348, 20.187], [2.217, 6.724, 22.371], [3.986, 2.84, 20.552], [7.467, 7.844, 22.661], [7.294, 1.191, 15.886], [6.1, 8.098, 13.3], [10.488, 5.34, 13.415], [3.853, 0.12, 20.352], [0.447, 6.569, 18.123], [7.5, 5.518, 20.449], [9.065, 6.521, 11.913], [6.277, 0.906, 12.117], [6.023, 6.234, 16.11], [8.504, 8.586, 16.074], [4.287, 1.575, 16.751], [9.556, 3.358, 12.103], [0.438, 2.816, 20.566], [2.268, 8.089, 18.226], [5.097, 9.839, 16.542], [0.25, 1.22, 16.861], [0.403, 5.539, 14.568], [7.797, 4.679, 12.86], [2.179, 2.555, 18.658], [6.271, 5.377, 15.079], [2.941, -0.242, 18.06], [7.334, -0.073, 16.422], [9.722, 0.153, 10.264], [3.351, 2.088, 15.905], [2.219, 9.269, 17.464], [6.969, 7.047, 13.21], [5.612, 2.994, 18.617]]}, "run_times": ["melt and quench of 2 cells with the learned potential PET-MAD, 64 runs (171 atoms): 2,069 to 6,524 s each on 4 vCPUs (AMD EPYC, Intel Xeon).", "r²SCAN relaxation, 128 runs (171 atoms): 123 to 849 s each on 16 vCPUs (AMD EPYC, Intel Xeon).", "HSE06 single point, 4 runs (171 atoms): 473 to 707 s each on 16 vCPUs (AMD EPYC)."]}